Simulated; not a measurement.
{"formula": "SrAg2SiSeS3", "space_group": "P1", "property": "phonon spectrum", "method": {"name": "harmonic phonons by finite displacements in r²SCAN", "program": "The DFT code for the forces and phonopy 4.13 for the dynamical matrices, with our own scripts for the force constants, their interpolation and the sums", "known_error": "In our tests of r²SCAN on insulators without moments, the highest optical frequency at Γ, without any longitudinal shift, was typically 1.3% from the measured one (91 crystals) and the entropy at 298 K 1.2% (62), with nine in ten within about 6 and 4%, but one soft polar mode was 30% too low. Those tests had phonopy's usual interpolation, and not this one, which hasn't been tested against measurement. It's least sure for the softest sound waves, which it can make too stiff or too soft, and so for the displacements, above all in layers, chains or molecules."}, "notes": ["The force constants are from frozen waves at 8 distinct wavevectors, on a superlattice that is at least 12 Å across.", "The LO–TO splitting is from Born charges and ε∞ found by perturbation theory with r²SCAN.", "The optical frequencies at Γ are without the shift of the longitudinal modes.", "The sums over the modes are given whether or not the crystal survives to each temperature, and leave out anharmonicity and thermal expansion.", "An instability between the calculated wavevectors could be missed, as could a weak one to a uniform strain.", "The Debye temperature is that of a Debye spectrum with the same mean frequency, and can lie far from the usual one, which rests on the sound waves.", "Wavevectors q are in the reciprocal axes of the conventional cell.", "The remaining notes are on the crystal's structure and ground state.", "r²SCAN puts Cu's and Ag's filled d levels too high, so such a compound's gap is typically 0.6 to 1.1 eV too narrow, and can close."], "structure": {"cell": {"a": 6.167, "b": 6.19, "c": 6.189, "alpha": 111.87, "beta": 102.84, "gamma": 112.93}, "sites": [["Ag", "1a", 0, 0, 0], ["Ag", "1a", 0.4114, -0.0004, 0.3831], ["Sr", "1a", 0.2029, 0.5058, 0.6864], ["Si", "1a", 0.688, 0.4887, 0.1705], ["Se", "1a", 0.0402, 0.8768, 0.5289], ["S", "1a", 0.352, 0.493, 0.2], ["S", "1a", 0.6769, 0.1353, 0.1571], ["S", "1a", 0.7204, 0.4972, 0.838]], "relaxed_in": "r²SCAN", "starting_structure": "a calculated one from the Open Quantum Materials Database"}, "values": {"has_imaginary_modes": false, "highest_frequency_cm-1": 536, "optical_frequencies_at_gamma_cm-1": [48, 51, 53, 56, 65, 84, 98, 111, 126, 149, 161, 176, 191, 222, 236, 268, 282, 338, 448, 501, 512], "highest_longitudinal_frequency_at_gamma_cm-1": 536, "frequencies_at_zone_boundary_cm-1": {"q = (1/2, 1/2, 1/2)": [31, 39, 44, 59, 64, 66, 76, 86, 92, 98, 116, 126, 132, 161, 180, 195, 220, 234, 264, 283, 345, 464, 521, 526], "q = (0, 0, 1/2)": [32, 48, 50, 51, 54, 58, 65, 72, 95, 106, 117, 124, 135, 162, 181, 194, 218, 236, 262, 284, 346, 461, 507, 522], "q = (1/2, 1/2, 0)": [33, 49, 49, 50, 57, 65, 67, 74, 88, 94, 120, 128, 151, 164, 170, 186, 226, 236, 265, 282, 341, 453, 513, 527], "q = (1/2, 0, 1/2)": [33, 37, 48, 49, 53, 58, 68, 82, 96, 100, 111, 118, 137, 164, 167, 199, 225, 247, 260, 277, 342, 457, 514, 519], "q = (0, 1/2, 1/2)": [33, 45, 48, 53, 59, 63, 76, 84, 89, 92, 112, 118, 143, 159, 169, 196, 225, 247, 253, 283, 341, 453, 516, 524], "q = (1/2, 0, 0)": [35, 44, 49, 51, 54, 61, 74, 86, 94, 100, 107, 124, 139, 152, 169, 202, 223, 246, 259, 279, 348, 463, 506, 523], "q = (0, 1/2, 0)": [37, 38, 47, 49, 58, 60, 78, 85, 93, 96, 112, 126, 132, 156, 174, 202, 225, 242, 252, 284, 346, 459, 515, 517]}, "dispersion_cm-1": {"(ζ, 0, 0)": {"ζ = 0": [0, 0, 0, 49, 51, 53, 56, 68, 84, 98, 120, 139, 150, 161, 176, 191, 222, 239, 270, 283, 341, 462, 501, 522], "ζ = 1/8*": [16, 18, 32, 47, 51, 54, 60, 68, 86, 97, 119, 136, 150, 160, 170, 195, 224, 239, 270, 282, 342, 462, 502, 522], "ζ = 1/4*": [28, 31, 46, 50, 51, 62, 68, 73, 84, 98, 117, 131, 147, 154, 166, 199, 225, 241, 267, 281, 345, 463, 504, 522], "ζ = 3/8*": [34, 39, 49, 50, 53, 66, 72, 78, 91, 100, 111, 126, 140, 152, 168, 201, 224, 244, 262, 279, 347, 463, 505, 523], "ζ = 1/2": [35, 44, 49, 51, 54, 61, 74, 86, 94, 100, 107, 124, 139, 152, 169, 202, 223, 246, 259, 279, 348, 463, 506, 523]}, "(0, ζ, 0)": {"ζ = 0": [0, 0, 0, 49, 51, 53, 56, 67, 93, 102, 117, 132, 150, 162, 177, 191, 222, 236, 275, 282, 341, 458, 511, 515], "ζ = 1/8*": [17, 19, 34, 47, 50, 55, 59, 68, 90, 103, 115, 130, 148, 162, 172, 193, 224, 237, 273, 281, 342, 458, 511, 515], "ζ = 1/4*": [31, 33, 48, 49, 55, 57, 65, 75, 85, 103, 112, 127, 142, 159, 170, 197, 225, 238, 267, 282, 344, 459, 513, 515], "ζ = 3/8*": [37, 40, 48, 49, 57, 58, 74, 83, 90, 98, 113, 126, 135, 156, 172, 200, 225, 239, 258, 283, 345, 459, 514, 516], "ζ = 1/2": [37, 38, 47, 49, 58, 60, 78, 85, 93, 96, 112, 126, 132, 156, 174, 202, 225, 242, 252, 284, 346, 459, 515, 517]}, "(0, 0, ζ)": {"ζ = 0": [0, 0, 0, 48, 51, 54, 56, 65, 94, 111, 112, 134, 152, 161, 177, 191, 223, 240, 268, 283, 341, 459, 503, 521], "ζ = 1/8*": [14, 17, 28, 47, 51, 55, 58, 65, 93, 108, 114, 133, 150, 161, 177, 192, 222, 239, 268, 283, 341, 460, 504, 521], "ζ = 1/4*": [26, 32, 42, 48, 52, 57, 62, 73, 88, 104, 116, 130, 145, 162, 178, 192, 221, 238, 266, 283, 343, 460, 505, 521], "ζ = 3/8*": [31, 42, 48, 51, 54, 57, 62, 80, 91, 102, 117, 127, 138, 162, 180, 194, 219, 236, 263, 284, 345, 461, 507, 522], "ζ = 1/2": [32, 48, 50, 51, 54, 58, 65, 72, 95, 106, 117, 124, 135, 162, 181, 194, 218, 236, 262, 284, 346, 461, 507, 522]}}, "density_of_states": {"bin_width_cm-1": 40, "percent_of_modes": [7, 25, 15, 10, 10, 7, 7, 4, 4, 0, 0, 4, 5, 3]}, "mean_frequency_cm-1": 182, "mean_frequency_by_element_cm-1": {"Ag": 72, "Sr": 85, "Si": 382, "Se": 143, "S": 235}, "debye_temperature_of_the_mean_frequency_K": 350, "widest_gap_cm-1": 100, "branch_groups": [{"branches": 16, "range_cm-1": [0, 202], "kinetic_energy_percent": {"Ag": 36, "S": 25, "Sr": 19, "Se": 16}}, {"branches": 4, "range_cm-1": [218, 287], "kinetic_energy_percent": {"S": 80}}, {"branches": 1, "range_cm-1": [338, 348], "kinetic_energy_percent": {"S": 62, "Si": 23, "Se": 14}}, {"branches": 1, "range_cm-1": [448, 470], "kinetic_energy_percent": {"Si": 59, "S": 37}}, {"branches": 2, "range_cm-1": [501, 536], "kinetic_energy_percent": {"Si": 63, "S": 37}}], "zero_point_energy_meV_per_atom": 33.9, "vibrational_free_energy_meV_per_atom": {"50 K": 33, "100 K": 27, "200 K": 3, "298 K": -30, "600 K": -175, "1000 K": -427}, "vibrational_entropy_J_per_K_mol_atoms": {"50 K": 6.9, "100 K": 15.7, "200 K": 28.5, "298 K": 37.2, "600 K": 53.8, "1000 K": 66.3}, "isochoric_heat_capacity_J_per_K_mol_atoms": {"50 K": 9.8, "100 K": 15.8, "200 K": 20.8, "298 K": 22.7, "600 K": 24.3, "1000 K": 24.7}, "isochoric_specific_heat_at_298_K_J_per_g_K": 0.359, "mean_on_site_force_constant_N_per_m": {"Ag": 51, "Sr": 43, "Si": 284, "Se": 126, "S": 133}, "rms_displacement_along_one_axis_at_298_K_Å": {"Ag": 0.165, "Sr": 0.135, "Si": 0.099, "Se": 0.112, "S": 0.117}, "rms_displacement_along_one_axis_at_0_K_Å": {"Ag": 0.054, "Sr": 0.051, "Si": 0.049, "Se": 0.046, "S": 0.056}, "rms_displacement_by_axis_at_298_K_Å": {"Ag": {"a": 0.164, "b": 0.171, "c": 0.167}, "Sr": {"a": 0.138, "b": 0.123, "c": 0.138}, "Si": {"a": 0.098, "b": 0.097, "c": 0.099}, "Se": {"a": 0.12, "b": 0.12, "c": 0.111}, "S": {"a": 0.114, "b": 0.111, "c": 0.119}}}, "ground_state": {"method": "r²SCAN", "program": "dft", "energy_above_hull_meV_per_atom": 16, "magnetic_order": "none"}, "notes_on_the_results": {"notes": ["For the interpolation, each force constant, apart from the dipoles' part, which is summed by Ewald's method, is shared among its pair's periodic images, with weights that fall as the seventh power of their distance, and the shares are then adjusted to meet Born and Huang's conditions of rotational invariance and zero stress. That leaves the modes at the superlattice's own wavevectors as they were calculated.", "The zone's boundary is listed only where a wave doubles the cell. The softest mode there has 99% of its kinetic energy on Ag. Ag moves furthest.", "The dispersion's lines are in the reciprocal axes of the conventional cell, and run from Γ up to the wave that doubles the primitive cell. A point with * is interpolated, which is least sure for the lowest branches, and can make a real mode imaginary, or an imaginary one real. At ζ = 0 the longitudinal modes have their shift for that direction."]}, "run_times": {"this_property": ["r²SCAN single point, 51 runs (8 atoms, 192 k-points): 27 to 39 s each on 4 vCPUs (AMD EPYC), summing to 28 min.", "r²SCAN single point, 175 runs (16 atoms, 96 k-points): 14 to 24 s each on 16 vCPUs (AMD EPYC), summing to 56 min.", "r²SCAN DFPT permittivity and Born charges with their ground state (8 atoms, 5×5×5 k-mesh, further k-points of its own for the field's response): 49 s on 16 vCPUs (AMD EPYC).", "phonopy, phonon spectrum and thermal properties from given force constants (8 atoms): 3 s on 4 vCPUs (AMD EPYC).", "phonopy, phonon spectrum and thermal properties from given force constants (8 atoms): 22 s on 1 vCPU (Intel Xeon).", "phonopy, phonon density of states from given force constants (8 atoms): 9 s on 1 vCPU (Intel Xeon).", "phonopy, phonon dispersion from given force constants (8 atoms): 1 s on 1 vCPU (Intel Xeon).", "Together these used 17 vCPU-hours."]}}